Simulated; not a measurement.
{"formula": "SrB4O7", "space_group": "Pmn2_1", "property": "pair of antisites", "of": {"defect": "B and Sr on each other's sites", "ends_as": "another defect, in which an exchanged atom lies far from the site that it was given", "charge": 0}, "method": {"name": "r²SCAN supercell, relaxed in a fixed cell", "program": "dft", "known_error": "It wasn't checked against measurement; in our tests larger cells changed it by up to 0.52 eV, and may change it by more where the two atoms aren't neighbours or leave their sites."}, "notes": ["Two nearby atoms of unlike elements, from among B and Sr, were exchanged in a supercell of 120 atoms that repeats every 9.6 Å, and all atoms were relaxed in the fixed cell.", "Only the neutral defect was calculated, though in a crystal with a gap a charged one may cost less.", "An element's sites are numbered in the order in which the structure lists them.", "The remaining notes are on the crystal's structure and ground state.", "The gap in r²SCAN is typically 20 to 30% too narrow, by our tests."], "caution": "Some of these results are doubtful; see the notes after them.", "structure": {"cell": {"a": 10.719, "b": 4.429, "c": 4.238}, "sites": [["Sr", "2a", 0, 0.2117, 0], ["B", "4b", 0.1217, 0.674, 0.4707], ["B", "4b", 0.249, 0.8218, 0.9954], ["O", "2a", 0, 0.7722, 0.5766], ["O", "4b", 0.1355, 0.7266, 0.1346], ["O", "4b", 0.1414, 0.357, 0.5421], ["O", "4b", 0.2223, 0.868, 0.6383]], "relaxed_in": "r²SCAN", "starting_structure": "a measured one from the Crystallography Open Database"}, "values": {"energy_to_exchange_two_nearby_atoms_eV": 7.59}, "ground_state": {"method": "r²SCAN", "program": "dft", "energy_above_hull_meV_per_atom": 0, "magnetic_order": "none"}, "notes_on_the_results": {"notes": ["The cheapest pair that stays exchanged is B2–Sr (3.18 Å), whose exchange takes 7.59 eV.", "The exchanged Sr ends 1.2 Å and the exchanged B ends 1.2 Å from the site that it was given, so the energy is that of what the swap turns into, and not of a plain pair of antisites. The distances that shorten by 0.4 Å or more, to under 3.6 Å, are 1 B–O from 2.66 to 1.25 Å, 1 Sr–Sr from 3.80 to 3.36 Å, 2 B–O from 2.55 to 1.52 Å, 1 O–Sr from 3.21 to 2.64 Å, 1 O–Sr from 3.64 to 2.70 Å, 1 O–Sr from 3.31 to 2.80 Å and 33 more, which may include new bonds. In all, 2 B, 1 Sr and 1 O move by 0.7 to 2.6 Å.", "The crystal's gap in r²SCAN is 8.01 eV, and the swap leaves 6.0 electrons in it, about 0.6 eV above the valence band (from 0.4 to 0.8 eV in this cell), and 2.0 empty states in it, about 6.5 eV above the valence band, and 2.0 empty states in it, about 7.3 eV above the valence band. Further empty levels lie down to about 0.3 eV under the conduction band.", "A learned potential (PET-OMat) gave DFT its first guesses. It also pushed the atoms around this pair to look for other minima, and the lowest that it reached in that way led DFT to the form that counts. Also relaxed: B2–Sr (3.18 Å) from its first guess, 0.29 eV higher; B2–Sr (3.42 Å), 0.81 eV higher. B1–Sr (3.31 Å), B1–Sr (3.37 Å) and B1–Sr (3.14 Å) don't count, since on relaxing one of the two atoms goes back to its own site. Further pairs were relaxed only with that potential, which puts B2–Sr (3.44 Å) and B1–Sr (3.52 Å) higher, though it can misrank them."]}, "run_times": {"this_property": ["The learned potential PET-OMat, relaxations of a supercell with an antisite pair (120 atoms, 7 defect positions): 6.5 min on 16 vCPUs (AMD EPYC).", "r²SCAN relaxation in a fixed cell, 7 runs (120 atoms, 8 k-points): from 30 s (6 steps) to 1.9 min (22 steps) on 16 vCPUs (AMD EPYC), summing to 7.8 min.", "r²SCAN single point, 13 runs (120 atoms): from 37 s to 56 s (both of those: 8 k-points, spin-polarised) on 16 vCPUs (AMD EPYC), summing to 9.4 min.", "r²SCAN single point, 2 runs (24 atoms): 19 s (40 k-points) and 31 s (90 k-points) on 4 vCPUs (AMD EPYC).", "Together these used 6.4 vCPU-hours.", "Its runs, timed or not, include those on the perfect crystal."]}}